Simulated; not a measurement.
{"material": "amorphous Ge₃₁Se₆₃Te₆", "family": "infrared chalcogenide glasses", "design": {"base": "Se", "second": "Ge", "second_percent": 31, "third": "Te", "third_percent": 6, "fourth": null, "fourth_percent": 0}, "nominal_atomic_percent": {"Ge": 31.0, "Se": 63.0, "Te": 6.0}, "method": "One cell of this glass, which learned potentials quenched from the melt and DFT then relaxed. One cell's values scatter about the glass's. The melts were cooled under a load, which was chosen to bring six trial glasses near their measured densities. So fast a quench leaves more disorder than a real glass has, and the composition may really crystallise or unmix. VASP then calculated the cells in r²SCAN+rVV10 at one k-point, without spin. A cell counts as relaxed if no force is over 0.15 eV/Å. A learned potential proposes how the ions follow a strain or a field, and directions in which it slides are pinned. That can leave one cell's modulus a fifth too high. The moduli are Voigt's averages, an upper bound. Neighbours are counted within 0.4 Å of the sum of their covalent radii but not across four-membered rings, and their means are over the atoms. The mean bond length averages each kind of bond's median. The formation energy is from the elements' crystals and molecules, whose runs had their own cutoff and k-meshes, with no correction. The electrons' responses are plain r²SCAN's. The spectrum is of independent electrons on a finer mesh, with the empty bands raised by HSE06's shift. Tauc's line is fitted where α is 100,000 to 400,000 per cm. The index is at 1550 nm, from that spectrum alone. The index leaves out the defects' absorption, below the Tauc gap or under 0.25 eV in r²SCAN. A nearly gapless cell's index can be a fifth from the others'.", "check_against_measurements": {"summary": "Against measurements on chalcogenide films and glasses, this method's mean error, and its root-mean-square error in a change, were: density 3% low and 4% (32 cases, and 1 with no value); Young's modulus 14% low and 20% (32 cases); index 7% high and 11% (18 cases); dielectric constant κ 4% high and 24% (8 cases, and 2 with no value); Tauc gap 22% low and 29% (27 cases). Over amorphous materials of all sorts, they were 1% high and 2% for 50 bond lengths, and 1% high and 13% for 53 coordination numbers. Between like materials the Tauc gap did no better than predicting no change. There were too few cases to judge dielectric constant κ. No formation energy or thermal conductivity was compared.", "properties": {"density": {"bar": "met", "least_change_taken_as_resolved": "10%"}, "Young's modulus": {"bar": "missed, with an error in a change of 20%, against a bar of 13% and 44% for predicting no change", "least_change_taken_as_resolved": "22%"}, "refractive index": {"bar": "missed, with an error in a change of 11%, against a bar of 3.5% and 22% for predicting no change", "least_change_taken_as_resolved": "13%"}, "mean bond length": {"bar": "missed, with an error in a change of 2.7% among films, against a bar of 2% and 22% for predicting no change", "least_change_taken_as_resolved": "4%"}, "mean coordination number": {"bar": "missed, with an error in a change of 13% (15% among films), against a bar of 10% and 69% for predicting no change", "least_change_taken_as_resolved": "17%"}}, "failed": {"Tauc gap, between like materials": "an error in a change of 29%, against a bar of 9% and 24% for predicting no change"}}, "atoms_in_the_cell": {"Ge": 31, "Se": 63, "Te": 6}, "density_g_per_cm3": 4.198, "youngs_modulus_gpa": 14.642, "mean_coordination": 2.64, "mean_bond_length_angstrom": 2.4, "formation_energy_ev_per_atom": -0.163, "static_dielectric_constant": 9.082, "refractive_index": 2.554, "tauc_gap_ev": 1.028, "bulk_modulus_gpa": 12.653, "shear_modulus_gpa": 5.601, "electronic_dielectric_constant": 6.247, "hse06_gap_between_levels_at_gamma_ev": 1.436, "failures": [], "structure_from_the_learned_potential": {"cubic_cell_side_angstrom": 14.709, "positions_angstrom": {"Ge": [[3.64, 14.05, 5.191], [8.432, 3.113, 11.339], [5.606, 8.088, 3.157], [6.982, 14.236, 7.189], [14.159, 9.205, 13.198], [1.692, 8.817, 4.458], [8.664, 8.456, 7.728], [11.858, 13.302, 3.823], [8.221, 2.033, 1.815], [9.491, 11.375, 1.913], [0.635, 12.553, 4.67], [3.437, 11.359, 11.198], [0.952, 12.526, 12.386], [8.135, 9.589, 11.2], [14.517, 1.049, 10.923], [6.319, 1.753, 4.634], [9.686, 5.422, 9.556], [2.734, 2.641, 13.291], [6.588, 12.514, 9.597], [1.359, 6.172, 6.761], [3.652, 3.658, 4.93], [13.605, 5.866, 14.63], [11.177, 7.871, 12.551], [6.007, 10.307, 1.151], [13.053, 5.648, 8.228], [6.327, 1.983, 13.572], [9.376, 8.065, 4.172], [13.034, 7.146, 5.004], [11.745, 2.326, 9.1], [1.812, 4.126, 1.556], [11.089, 2.036, 2.981]], "Se": [[9.64, 1.472, 12.55], [6.586, 0.453, 2.665], [14.011, 14.215, 12.631], [12.829, 13.042, 1.662], [5.821, 4.001, 4.026], [0.91, 2.458, 0.094], [3.269, 7.34, 3.275], [14.579, 5.314, 5.112], [4.077, 4.618, 1.028], [8.716, 5.435, 11.729], [13.159, 12.038, 5.42], [6.355, 7.965, 0.892], [8.122, 1.303, 6.102], [12.676, 8.103, 0.103], [4.49, 11.455, 9.097], [11.867, 5.869, 10.253], [8.302, 12.41, 7.904], [9.592, 12.637, 3.929], [0.611, 5.51, 8.9], [14.125, 8.769, 3.66], [3.146, 13.404, 12.341], [12.601, 9.692, 11.546], [4.314, 1.536, 6.097], [6.081, 0.124, 9.292], [7.39, 3.603, 0.234], [6.091, 2.855, 11.393], [1.82, 13.423, 6.553], [7.275, 6.906, 4.477], [1.291, 7.763, 12.739], [7.828, 0.155, 13.314], [11.098, 12.067, 0.324], [12.003, 0.787, 4.769], [3.616, 4.857, 13.456], [5.637, 12.904, 5.703], [6.365, 8.959, 7.948], [4.301, 1.143, 14.338], [9.869, 9.402, 9.537], [9.177, 3.4, 3.519], [1.139, 11.04, 10.542], [10.145, 0.792, 1.213], [5.85, 10.401, 3.518], [8.759, 6.076, 7.512], [4.265, 9.725, 12.797], [7.594, 11.964, 0.601], [1.801, 2.968, 3.672], [0.621, 14.347, 3.085], [12.441, 3.56, 7.18], [3.555, 5.23, 6.668], [9.004, 9.024, 13.28], [0.48, 6.078, 1.669], [12.907, 3.389, 2.332], [3.931, 10.865, 0.151], [9.348, 2.995, 9.075], [11.916, 4.249, 0.342], [12.535, 7.736, 7.242], [7.515, 11.874, 11.646], [12.844, 2.764, 11.179], [9.967, 9.067, 2.118], [2.184, 10.99, 3.676], [9.624, 9.64, 5.911], [14.308, 0.118, 8.739], [1.759, 8.516, 6.805], [11.034, 6.29, 3.998]], "Te": [[6.214, 8.03, 10.286], [11.779, 14.476, 8.761], [0.465, 11.17, 14.532], [3.128, 14.217, 2.64], [14.653, 5.677, 12.27], [2.155, 2.204, 10.8]]}}, "structure_relaxed_by_dft": {"cubic_cell_side_angstrom": 14.677, "positions_angstrom": {"Ge": [[3.171, 14.312, 5.643], [8.451, 3.077, 11.162], [5.709, 7.959, 3.204], [6.62, 14.052, 7.101], [14.174, 9.209, 13.183], [1.894, 8.852, 4.374], [8.534, 8.431, 7.619], [11.731, 13.34, 3.601], [8.471, 2.211, 1.634], [9.329, 11.402, 1.829], [0.537, 12.487, 4.227], [3.433, 11.346, 11.395], [0.974, 12.597, 12.623], [8.092, 9.448, 11.138], [14.527, 1.165, 11.099], [5.816, 1.039, 4.03], [9.729, 5.463, 9.407], [2.822, 2.695, 13.41], [6.534, 12.407, 9.584], [1.508, 6.278, 6.713], [3.469, 3.335, 5.253], [13.756, 5.83, 14.663], [11.238, 7.744, 12.622], [5.92, 10.17, 1.206], [13.149, 5.811, 8.197], [6.42, 2.083, 13.539], [9.399, 8.027, 4.094], [13.108, 7.271, 4.97], [11.841, 2.445, 9.061], [1.925, 3.942, 1.803], [11.206, 2.151, 3.02]], "Se": [[9.668, 1.424, 12.35], [6.941, 0.473, 2.001], [14.009, 14.307, 12.825], [12.599, 13.115, 1.383], [5.461, 3.481, 4.007], [1.018, 2.355, 0.251], [3.374, 7.291, 3.223], [14.599, 5.418, 5.126], [4.226, 4.399, 1.297], [8.775, 5.384, 11.603], [12.998, 11.753, 4.834], [6.427, 7.853, 0.93], [7.59, 1.0, 5.753], [12.794, 8.055, 0.186], [4.326, 11.486, 9.232], [11.888, 5.954, 10.198], [8.022, 12.214, 7.724], [9.443, 12.763, 3.768], [0.74, 5.731, 8.883], [14.288, 8.8, 3.589], [3.209, 13.371, 12.617], [12.533, 9.622, 11.574], [3.495, 1.638, 6.917], [6.165, 0.074, 9.344], [7.572, 3.787, 0.074], [6.105, 2.886, 11.323], [1.124, 13.372, 6.342], [7.39, 6.671, 4.364], [1.319, 7.756, 12.659], [7.85, 0.202, 13.227], [10.773, 12.242, 0.152], [12.028, 0.749, 4.732], [3.633, 4.912, 13.724], [4.904, 12.749, 6.127], [6.241, 8.936, 7.92], [4.43, 1.208, 14.384], [9.798, 9.261, 9.456], [9.222, 3.374, 3.563], [1.099, 11.144, 10.749], [10.497, 1.107, 1.034], [5.922, 10.281, 3.597], [8.693, 6.058, 7.39], [4.232, 9.611, 12.887], [7.418, 11.825, 0.477], [1.538, 2.911, 3.939], [0.731, 14.066, 2.518], [12.629, 3.686, 7.179], [3.666, 5.335, 6.514], [8.948, 8.797, 13.201], [0.788, 6.045, 1.594], [13.024, 3.605, 2.5], [3.734, 10.53, 0.343], [9.424, 3.02, 8.886], [12.075, 4.217, 0.408], [12.528, 7.871, 7.195], [7.534, 11.739, 11.599], [12.756, 2.814, 11.253], [10.02, 9.142, 2.091], [2.385, 11.022, 3.63], [9.457, 9.651, 5.802], [14.522, 0.277, 8.899], [1.888, 8.62, 6.736], [11.148, 6.347, 3.933]], "Te": [[6.146, 7.933, 10.239], [12.031, 14.585, 8.651], [0.395, 11.121, 14.667], [3.436, 14.558, 3.088], [14.621, 5.675, 12.236], [2.176, 2.314, 10.929]]}}, "run_times": ["melt and quench on a learned NEP in LAMMPS, and an anneal on PET-MAD-S 1.6, 6 runs (100 atoms): 1,146 to 5,193 s each on 4 vCPUs (AMD EPYC, Intel Xeon).", "r²SCAN+rVV10 relaxation in VASP, 6 runs (100 atoms): 609 to 1,666 s each on 16 vCPUs (AMD EPYC, Intel Xeon).", "r²SCAN response to a field in VASP, 4 runs (100 atoms): 1,063 to 2,547 s each on 16 vCPUs (AMD EPYC, Intel Xeon).", "r²SCAN+rVV10 force constants in VASP, 4 runs (100 atoms): 454 to 828 s each on 16 vCPUs (AMD EPYC, Intel Xeon).", "r²SCAN+rVV10 elastic constants in VASP, 6 runs (100 atoms): 857 to 1,342 s each on 16 vCPUs (AMD EPYC).", "HSE06 levels in VASP, 4 runs (100 atoms): 148 to 234 s each on 16 vCPUs (AMD EPYC, Intel Xeon).", "r²SCAN optical spectrum in VASP, 4 runs (100 atoms): 426 to 684 s each on 16 vCPUs (AMD EPYC, Intel Xeon)."]}